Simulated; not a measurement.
{"formula": "YSc3Ag4", "space_group": "P4/mmm", "property": "orbital make-up of the electronic states", "method": {"name": "r²SCAN, with Löwdin's projections of the states", "program": "our DFT code", "known_error": "In our tests on 61 crystals, our DFT code and VASP agreed within 0.05 eV on a centre and 1 point on a share nine times in ten, but another choice of orbitals often changes a share by 10 to 60% of itself, and typically moves a centre by 0.1 eV, or by 0.3 for an early metal's d and 0.7 for a metal's p."}, "notes": ["Our DFT code projects the states on free atoms' orbitals, made orthogonal by Löwdin's method, and our own script averages over energy, so counts and shares are approximate.", "A shell's centre is the mean energy of the middle 80% of its filled states, over all its element's atoms, and its marks are the means around their 10% and 90% points. Its count includes its share of the bonds, so a formally empty shell has one too.", "Energies are from the Fermi level, and states are counted down to −12 eV, or −17 for Y 4d and Sc 3d. A shell may have gaps between its marks, so its centre is a mean and needn't be a level. Weight in a distant band can pull a mark far out, and the centre too.", "Densities of states are of both spins, and are converged to about 5%, except beside narrow peaks and in dips. Those at the Fermi level are averaged over about 0.1 eV, so beside a steep edge they take in its tail.", "The rest of the states lies in shells that aren't named, such as most elements' outer s, or in no orbital, as between the atoms. Most metals' empty p shells aren't projected on, so their neighbours' counts and shares take in part of that weight.", "The d shells of Y and Sc are wide enough to take in part of the neighbours' states, so their weight in the filled states and at the Fermi level can be too high."], "values": {"filled_shells": {"Y 4d": {"electrons_per_atom": 2.2, "centre_eV": -1.91, "lower_mark_eV": -5.4, "upper_mark_eV": -0.3}, "Sc 3d": {"electrons_per_atom": 1.8, "centre_eV": -1.74, "lower_mark_eV": -5.4, "upper_mark_eV": -0.2}, "Ag 4d": {"electrons_per_atom": 9.7, "centre_eV": -5.32, "lower_mark_eV": -5.8, "upper_mark_eV": -4.7}}, "states_at_the_fermi_level_per_eV_per_atom": 0.68, "mean_states_per_eV_per_atom_in_ranges_from_the_fermi_level": {"−1.5 to 0 eV": 0.59, "−0.3 to 0 eV": 0.67, "0 to 0.3 eV": 0.76, "0 to 1.5 eV": 1.08}, "shares_at_the_fermi_level_percent": {"Sc 3d": 51, "Y 4d": 15, "Ag 4d": 4, "the rest": 30}, "states_at_the_fermi_level_per_eV_per_atom_of_its_element": {"Y 4d": 0.8, "Sc 3d": 0.92, "Ag 4d": 0.061}}, "structure": {"cell": {"a": 3.467, "c": 13.881}, "sites": [["Y", "1a", 0, 0, 0], ["Sc", "1b", 0, 0, 0.5], ["Sc", "2g", 0, 0, 0.258], ["Ag", "2h", 0.5, 0.5, 0.1423], ["Ag", "2h", 0.5, 0.5, 0.3787]], "relaxed_in": "r²SCAN", "starting_structure": "a calculated one from the Alexandria database"}, "ground_state": {"method": "r²SCAN", "program": "our DFT code", "energy_above_hull_meV_per_atom": 6, "magnetic_order": "none"}, "notes_on_the_results": {"notes": ["Within 1.5 eV of the Fermi level the density of states, per eV and atom and averaged over about 0.1 eV, is highest (2.07) at +0.55 eV. It stays above half of that from +0.33 to +0.72 eV. Within 1.5 eV of the Fermi level it is lowest (0.21) at +0.90 eV."]}, "run_times": {"this_property": ["Our DFT code, r²SCAN single point with density of states (8 atoms, 300 k-points, 1,805-point k-mesh for the density of states): 15 s on 16 vCPUs (AMD EPYC)."]}}